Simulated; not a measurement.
{"formula": "CuZnF4", "space_group": "Cmmm", "property": "electric field gradients and quadrupole couplings", "method": {"name": "r²SCAN+U (U = 3 eV on Cu)", "program": "dft", "known_error": "In our tests on 74 crystals, none a known magnet or with a U, 83 quadrupole couplings lay typically 10% from the measured ones, but small ones can be far off, and in four salts with nearly degenerate d orbitals Fe's Mössbauer splittings were mostly 1.6 to 3 times too large."}, "notes": ["The gradients are for atoms at rest. Vzz is the tensor's principal value of largest size. A coupling is the size of eQVzz/h, for the isotope's tabulated quadrupole moment Q (Stone, IAEA, INDC(NDS)-0833, 2021). A site's number counts its element's sites in the structure's order.", "The gradients are those of the magnetic state, whose order, uneven filling of the orbitals or slight distortion can give a site a gradient or an asymmetry that the structure's symmetry forbids. Where it makes a site's atoms differ, the largest is given. An NQR line leaves out the hyperfine field of that order, which would split it.", "The remaining notes are on the crystal's structure and ground state.", "In our tests on five chlorides and bromides, the gap in r²SCAN with a U was up to 1.5 eV too narrow. We have tested no fluoride, whose gap may be several eV too narrow.", "r²SCAN+U can choose the wrong magnetic order, or give one to a crystal that really has none."], "caution": "Some of these results are doubtful; see the notes after them.", "structure": {"cell": {"a": 6.573, "b": 6.41, "c": 3.222}, "sites": [["Cu", "2a", 0, 0, 0], ["Zn", "2c", 0.5, 0, 0.5], ["F", "4h", 0.2018, 0, 0.5], ["F", "4i", 0, 0.2961, 0]], "relaxed_in": "r²SCAN+U (U = 3 eV on Cu)", "starting_structure": "a calculated one from the Open Quantum Materials Database"}, "values": {"sites": {"Cu": {"Vzz_1e21_V_per_m2": 29.2, "asymmetry": 0.19, "Vzz_axis": "along b (towards a neighbouring F)", "isotope": "63Cu", "quadrupole_coupling_size_MHz": 155, "highest_NQR_line_MHz": 78.1}, "Zn": {"Vzz_1e21_V_per_m2": -4.77, "asymmetry": 0.7, "isotope": "67Zn", "quadrupole_coupling_size_MHz": 14.1, "highest_NQR_line_MHz": 3.91}, "F1": {"Vzz_1e21_V_per_m2": -8.35, "asymmetry": 0.66}, "F2": {"Vzz_1e21_V_per_m2": -9.58, "asymmetry": 0.8}}}, "ground_state": {"method": "r²SCAN+U", "program": "dft", "energy_above_hull_meV_per_atom": 14, "magnetic_order": "antiferromagnetic"}, "notes_on_the_results": {"notes": ["By Löwdin's projections, Cu's d orbitals hold 9.13 electrons, and dxy + dx²−y² − (dxz + dyz)/2 − dz² is +0.81, with z along the axis of Vzz. These counts move charge from anions to cations, so they compare only between sites with like neighbours, and to about 0.03 electron. A positive imbalance makes Vzz more positive, but uneven p orbitals, which aren't counted, often outweigh it.", "Where the asymmetry is near 1, Vzz's sign and axis say little.", "The remaining notes are on the crystal's structure and ground state.", "The electrons with a U may settle in several states, and this is the lowest that a search found in this cell."]}, "run_times": {"this_property": ["r²SCAN+U single point with electric field gradients (12 atoms, 256 k-points, spin-polarised): 21 s on 16 vCPUs (AMD EPYC).", "r²SCAN+U single point (12 atoms, 256 k-points, spin-polarised): 22 s on 16 vCPUs (AMD EPYC).", "Together these used 11 vCPU-minutes."]}}